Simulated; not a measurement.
{"formula": "NpPuO4", "space_group": "R-3m", "property": "Bader charges", "method": {"name": "r²SCAN+U (U = 1 eV on Np and 1 eV on Pu), with Bader's analysis of the density", "program": "our DFT code", "known_error": "In our tests on over 100 crystals, our DFT code's and VASP's mean charges of an element differed by 0.01 e in the median, and by about 0.3 e at most, in perchlorates, where our DFT code's match a calculation with all the electrons."}, "notes": ["A Bader charge is not an oxidation state: in a salt it's usually smaller, and in an alloy it also counts how the atoms share the space.", "Our own script averages the atoms' charges, and gives any maximum of the density on a bond between two like atoms of a non-metal or metalloid to those atoms.", "The values leave out spin–orbit coupling.", "The remaining notes are on the crystal's structure and ground state.", "The ground state's moments on neptunium and plutonium are the spins alone, without the orbital moments that spin–orbit coupling brings. The real moments on neptunium and plutonium, and their order, may be quite different, or they may vanish.", "r²SCAN+U can choose the wrong magnetic order, or give one to a crystal that really has none."], "values": {"mean_charges_e": {"Np": 2.57, "Pu": 2.51, "O": -1.27}, "mean_basin_volumes_Å3": {"Np": 15.6, "Pu": 15.3, "O": 12.2}}, "structure": {"cell": {"a": 3.814, "c": 18.981}, "sites": [["Np", "3a", 0, 0, 0], ["Pu", "3b", 0, 0, 0.5], ["O", "6c", 0, 0, 0.1261], ["O", "6c", 0, 0, 0.3747]], "relaxed_in": "r²SCAN+U (U = 1 eV on Np and 1 eV on Pu)", "starting_structure": "a calculated one from the Alexandria database"}, "ground_state": {"method": "r²SCAN+U", "program": "our DFT code", "energy_above_hull_meV_per_atom": 0, "magnetic_order": "ferromagnetic"}, "run_times": {"this_property": ["Our DFT code, r²SCAN+U single point with Bader charges (6 atoms, 512 k-points, spin-polarised): 43 s on 4 vCPUs (AMD EPYC)."]}}